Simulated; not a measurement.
{"formula": "YScMg2", "space_group": "Fm-3m", "property": "magnetic moments under pressure", "method": {"name": "r²SCAN, from cells of slightly less and more volume with the shape and atoms relaxed, at 0 K", "program": "dft", "known_error": "In our tests of r²SCAN on three strongly magnetic metals, the net moment's fall with pressure was within 12% of the measured one in two of them, but three times too small in YFe₂, and in 29 crystals whose d ln m/d ln V was 1 or more, another meta-GGA found no magnetic order in half, and typically differed by a factor of two in the rest."}, "caution": "Some of these results are doubtful; see the notes after them.", "structure": {"cell": {"a": 7.411}, "sites": [["Y", "4a", 0, 0, 0], ["Sc", "4b", 0.5, 0.5, 0.5], ["Mg", "8c", 0.25, 0.25, 0.25]], "relaxed_in": "r²SCAN", "starting_structure": "a calculated one from the Materials Project"}, "values": {"log_moment_slope_with_log_volume": null, "hydrostatic_bulk_modulus_GPa": 47.2}, "ground_state": {"method": "r²SCAN", "program": "dft", "energy_above_hull_meV_per_atom": 11, "magnetic_order": "ferromagnetic"}, "notes_on_the_results": {"notes": ["With 2% less and more volume (steps of 0.02 in ln V), and the shape and atoms relaxed, in the same magnetic order, the pressure changes by +0.99 and −0.90 GPa, which is a bulk modulus of 47.2 GPa.", "The integral of the spin density's size, which is 0.13 μB per atom, changes by −2.54% when squeezed and by +29.39% when stretched. Those make no single slope, as where the spin state changes. The squeezed side alone gives a d ln m/d ln V of 1.27 and the stretched side 14.69, and neither counts as a result.", "Its elastic constants didn't settle whether the structure is mechanically stable, and these results are for it with its symmetry kept.", "The remaining notes are on the crystal's structure and ground state.", "DFT often gives a metal weak moments that the real one lacks, so this one's may not be real."]}, "run_times": {"this_property": ["r²SCAN relaxation in a fixed cell, 7 runs (8 atoms, 490 k-points, spin-polarised): from 21 s to 57 s (both of those: 3 steps) on 16 vCPUs, summing to 4.7 min."]}}